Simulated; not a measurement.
{"formula": "Pt3TeS8", "space_group": "R-3m", "property": "one free layer's structure and bands, and the energy to peel it off the crystal", "method": {"name": "r²SCAN+rVV10, with HSE06 for the gap that is marked so", "program": "dft", "known_error": "In our tests its exfoliation energies lay within the wide scatter of measurements for three crystals and 35% under the one measurement for a fourth, the gaps of 11 monolayers were on average a fifth narrower than tunnelling spectra give on a substrate (which itself narrows them), and the ionisation energies of three dichalcogenides were within 0.15 eV of the usual values on a substrate, so that with the narrow gaps their affinities came out 0.4 to 0.6 eV too large, while wide-gap BN's ionisation energy was 1.5 eV too small. Those tests were all without HSE06."}, "notes": ["The layer's other figures leave out spin–orbit coupling.", "The shortest contact between the crystal's layers is S–S.", "The layer was relaxed with about 14 Å of vacuum between its images, keeping its symmetry, and wasn't tested for distortions or unstable vibrations. Its cell is converged to about 0.3% by its stress, with any steps made between relaxations in fixed cells.", "The space group and the ground state are the bulk crystal's, as are the sizes of the errors in the later notes, though their warnings about the method hold for the layer too.", "The remaining notes are on the crystal's structure and ground state.", "Without spin–orbit coupling, a narrow gap in r²SCAN+rVV10 of a compound of Sb, Te, Hg or Tl can be too wide as well as too narrow."], "caution": "Some of these results are doubtful; see the notes after them.", "structure": {"free_layer": {"layer_group_in_its_standard_setting": "p-3m1", "cell": {"a": 7.113, "b": 7.113, "gamma": 120.0}, "columns": ["element", "x", "y", "height_Å"], "atoms": [["Pt", 0.0, 0.5, 0.0], ["Pt", 0.5, 0.0, 0.0], ["Pt", 0.5, 0.5, 0.0], ["Te", 0.0, 0.0, 0.0], ["S", 0.3635, 0.1817, -1.381], ["S", 0.8183, 0.1817, -1.381], ["S", 0.8183, 0.6365, -1.381], ["S", 0.3333, 0.6667, -1.234], ["S", 0.6667, 0.3333, 1.234], ["S", 0.1817, 0.3635, 1.381], ["S", 0.1817, 0.8183, 1.381], ["S", 0.6365, 0.8183, 1.381]], "relaxed_in": "r²SCAN+rVV10"}, "bulk_crystal": {"cell": {"a": 7.125, "c": 17.162}, "sites": [["Pt", "9d", 0.5, 0, 0.5], ["Te", "3b", 0, 0, 0.5], ["S", "6c", 0, 0, 0.2389], ["S", "18h", 0.1519, 0.8481, 0.0866]], "relaxed_in": "r²SCAN+rVV10", "starting_structure": "a calculated one from the Alexandria database"}}, "values": {"exfoliation_energy_meV_per_Å2": 18.7, "exfoliation_energy_meV_per_atom": 69, "exfoliation_energy_from_a_better_stacking_meV_per_Å2": 20.4, "layer_band_gap_eV": 0.61, "layer_gap_is_direct": null, "layer_least_direct_gap_eV": 0.68, "layer_least_direct_gap_at": "a point 0.9 of the way from Γ to M", "layer_band_gap_hse06_eV": 1.06, "layer_band_gap_with_spin_orbit_eV": 0.65, "layer_ionisation_energy_eV": 5.36, "layer_electron_affinity_eV": 4.75, "layer_magnetic_order": "none", "layer_thickness_between_outermost_nuclei_Å": 2.76, "layer_strain_when_freed_percent": -0.2, "layer_spacing_in_the_crystal_Å": 5.72, "shortest_contact_between_layers_Å": 3.51}, "ground_state": {"method": "r²SCAN+rVV10", "program": "dft", "energy_above_hull_meV_per_atom": 78, "magnetic_order": "none"}, "notes_on_the_results": {"notes": ["By an estimate from runs of rigid layers, the crystal would gain 1.7 meV/Å² by sliding its layers to another stacking.", "The layer's gap comes out indirect, with its valence top at K and its conduction bottom at a point 0.9 of the way from Γ to M, but by under 0.1 eV, too little for the method to settle.", "In HSE06, by the DFT code, at the same positions and without spin–orbit coupling, the layer's gap is 1.06 eV, direct or nearly so. The crystal's gap in HSE06 is 0.69 eV.", "In the DFT code's r²SCAN+rVV10, the layer's gap is 0.65 eV with spin–orbit coupling and 0.61 eV without.", "The remaining notes are on the crystal's structure and ground state.", "The crystal's relaxation began in space group C2/m with 12 atoms in the primitive cell, and ended within 0.03 Å of the higher symmetry of space group R-3m."]}, "run_times": {"this_property": ["r²SCAN+rVV10 single point, 9 runs (12 atoms, 175 k-points): 5 to 9 s each on 16 vCPUs (AMD EPYC), summing to 67 s.", "r²SCAN+rVV10 single point, 3 runs (12 atoms, cell with vacuum): from 12 s to 18 s (both of those: 25 k-points) on 4 vCPUs (AMD EPYC), summing to 44 s.", "r²SCAN+rVV10 relaxation in a fixed cell, 3 runs (12 atoms, 25 k-points, cell with vacuum): from 8 s (4 steps) to 11 s (5 steps) on 16 vCPUs (AMD EPYC), summing to 27 s.", "r²SCAN+rVV10 single point with band energies, 6 runs (12 atoms, 25 k-points, cell with vacuum): from 11 s (bands at 33 k-points) to 17 s (bands at 53 k-points) on 16 vCPUs (AMD EPYC), summing to 81 s.", "r²SCAN+rVV10 single point with band energies, 2 runs (12 atoms, 25 k-points, bands at 6 k-points, cell with vacuum): 13 s each on 4 vCPUs (AMD EPYC).", "HSE06 single point with band energies (12 atoms, 36 k-points, bands at 6 k-points, cell with vacuum): 36 s on 32 vCPUs (AMD EPYC).", "HSE06 single point with band energies, 2 runs (12 atoms, 4×4×4 k-mesh): 35 s (bands at 7 k-points) and 39 s (bands at 3 k-points) on 16 vCPUs (AMD EPYC).", "HSE06 single point (12 atoms, 36 k-points, cell with vacuum): 13 s on 32 vCPUs (AMD EPYC).", "HSE06 single point (12 atoms, 4×4×4 k-mesh): 37 s on 16 vCPUs (AMD EPYC).", "r²SCAN+rVV10+SOC single point with band energies (12 atoms, 36 k-points, bands at 13 k-points, cell with vacuum): 16 s on 16 vCPUs (AMD EPYC).", "Together these used 1.9 vCPU-hours."]}}